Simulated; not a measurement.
{"formula": "CoPt3", "space_group": "Pm-3m", "property": "electric field gradients and quadrupole couplings", "method": {"name": "r²SCAN", "program": "dft", "known_error": "In our tests on 74 crystals, none a known magnet or with a U, 83 quadrupole couplings lay typically 10% from the measured ones, but small ones can be far off, and in four salts with nearly degenerate d orbitals Fe's Mössbauer splittings were mostly 1.6 to 3 times too large."}, "notes": ["The gradients are for atoms at rest. Vzz is the tensor's principal value of largest size.", "Spin–orbit coupling is left out, which can move the gradients at and beside Pt. In our tests it moved some heavy elements' by next to nothing, and Bi's in Bi₂Se₃ by over half.", "The gradients are those of the magnetic state, whose order, uneven filling of the orbitals or slight distortion can give a site a gradient or an asymmetry that the structure's symmetry forbids. Where it makes a site's atoms differ, the largest is given.", "The remaining notes are on the crystal's structure and ground state.", "r²SCAN can give a metal moments that are too large, or that the real one lacks, and can choose the wrong order."], "caution": "The crystal's structure or ground state is in some doubt; see the notes after the results.", "structure": {"cell": {"a": 3.871}, "sites": [["Co", "1a", 0, 0, 0], ["Pt", "3c", 0, 0.5, 0.5]], "relaxed_in": "r²SCAN", "starting_structure": "a measured one from the Crystallography Open Database"}, "values": {"sites": {"Co": {"Vzz_1e21_V_per_m2": 0.0}, "Pt": {"Vzz_1e21_V_per_m2": null}}}, "ground_state": {"method": "r²SCAN", "program": "dft", "energy_above_hull_meV_per_atom": 0, "magnetic_order": "ferromagnetic"}, "notes_on_the_results": {"notes": ["In 10²¹ V/m², Vzz comes out as −5.69 (asymmetry 0.00) at Pt. That isn't given as a value, since it's what is left of large parts that cancel, on which our codes have disagreed.", "The remaining notes are on the crystal's structure and ground state.", "Learned potentials relaxed some other structures of this formula and put them higher, and DFT didn't calculate them, so one may still be lower."]}, "run_times": {"this_property": ["r²SCAN single point with electric field gradients (4 atoms, 19,652 k-points, spin-polarised): 28 s on 16 vCPUs (AMD EPYC).", "r²SCAN single point with electric field gradients (4 atoms, 6,912 k-points, spin-polarised): 49 s on 4 vCPUs (AMD EPYC).", "Together these used 11 vCPU-minutes."]}}